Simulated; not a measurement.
{"material": "amorphous Sb₂₂Te₅₉Se₁₉", "nominal_atomic_percent": {"Sb": 22.0, "Se": 19.0, "Te": 59.0}, "how_its_cells_were_made": "A learned potential (a NEP) cooled 6 melts of about 100 atoms (starting temperature 1200 K) at 0.7 K/ps, under 0.3 GPa, and another, PET-MAD, annealed them. VASP, in r²SCAN+rVV10 without spin, then relaxed each glass's atoms and volume at 0 K. The melts were cooled under a load, which was chosen to bring six trial glasses near their measured densities. So fast a quench leaves more disorder than a real glass has, and the composition may really crystallise or unmix.", "cell": "Number 4 of 6. One cell's values scatter about the glass's.", "atoms_in_the_cell": {"Sb": 22, "Se": 19, "Te": 59}, "structure": {"method": "A learned potential's quench, last relaxed in r²SCAN+rVV10 by our DFT code.", "cubic_cell_side_angstrom": 15.096, "positions_angstrom": {"Sb": [[1.5, 14.29, 1.42], [6.74, 3.11, 9.01], [7.86, 0.4, 13.96], [12.95, 9.02, 11.6], [8.15, 4.1, 12.56], [10.08, 9.97, 7.97], [5.66, 6.63, 7.6], [13.18, 12.31, 0.16], [8.97, 4.66, 4.99], [14.37, 12.53, 9.15], [10.17, 0.27, 10.59], [5.9, 14.72, 2.19], [0.25, 2.94, 0.31], [10.43, 9.76, 0.16], [0.75, 10.01, 1.72], [10.18, 6.07, 1.27], [13.46, 1.84, 8.72], [9.14, 11.33, 11.33], [2.59, 10.23, 12.38], [11.87, 7.5, 5.08], [10.46, 5.21, 9.21], [1.5, 4.26, 6.75]], "Se": [[12.77, 0.04, 10.55], [13.91, 9.78, 0.02], [14.07, 4.06, 6.21], [8.91, 9.04, 10.17], [7.94, 5.5, 9.74], [10.56, 3.56, 7.11], [11.58, 5.3, 3.79], [14.61, 12.63, 2.33], [12.93, 0.48, 1.06], [8.3, 14.49, 1.2], [8.13, 11.11, 14.95], [10.06, 8.42, 2.4], [10.98, 11.97, 1.49], [0.96, 1.55, 9.02], [11.55, 11.08, 12.37], [10.05, 12.63, 9.24], [6.87, 2.15, 11.5], [2.45, 2.26, 3.65], [8.64, 2.74, 14.77]], "Te": [[13.15, 6.15, 14.95], [4.38, 4.75, 9.5], [13.54, 4.04, 10.74], [2.94, 14.08, 3.96], [5.48, 10.02, 9.21], [14.91, 8.72, 4.1], [10.66, 3.14, 11.34], [3.62, 12.05, 9.06], [11.83, 1.39, 4.37], [2.65, 4.85, 4.31], [5.51, 4.2, 1.5], [3.56, 11.34, 4.0], [12.52, 3.38, 0.28], [9.15, 2.11, 3.63], [0.26, 11.83, 12.11], [7.67, 13.68, 7.72], [5.72, 11.17, 2.22], [9.0, 7.22, 13.79], [5.78, 7.7, 14.69], [1.28, 4.2, 12.77], [6.16, 4.31, 6.09], [14.61, 0.38, 14.18], [4.6, 0.78, 8.87], [6.15, 14.03, 10.18], [3.13, 7.35, 6.18], [1.31, 10.87, 7.91], [7.43, 5.97, 2.52], [7.88, 14.1, 4.44], [11.24, 14.34, 6.07], [6.94, 8.2, 5.19], [9.22, 1.27, 7.6], [3.45, 0.25, 13.13], [5.6, 14.95, 6.3], [11.4, 11.25, 5.3], [4.03, 4.21, 13.44], [3.6, 1.46, 0.54], [1.05, 14.18, 10.62], [14.99, 5.69, 2.05], [1.86, 7.32, 0.96], [3.03, 11.39, 14.98], [6.09, 2.24, 3.42], [8.03, 11.36, 3.83], [14.16, 10.96, 5.56], [9.56, 7.28, 6.87], [1.12, 4.91, 10.0], [1.86, 1.5, 6.35], [1.14, 7.71, 10.01], [13.99, 14.31, 6.71], [0.02, 1.37, 2.76], [12.75, 9.29, 8.8], [5.17, 6.32, 12.11], [13.54, 6.4, 7.21], [1.31, 7.74, 12.93], [10.32, 14.34, 13.26], [6.78, 10.58, 6.74], [11.35, 6.68, 12.29], [4.88, 13.05, 13.57], [4.42, 8.32, 3.92], [6.57, 9.97, 13.29]]}}, "density": {"method": "The volume that VASP's r²SCAN+rVV10 gave after the learned potential's quench.", "known_error": "It was about 4% under the measured density in 32 chalcogenide glasses and films.", "g_per_cm3": 5.65}, "thermal_conductivity": {"method": "Calculated by the harmonic theory of Allen and Feldman, in r²SCAN+rVV10 without spin, by our plane-wave PAW DFT code. That relaxed the cell's atoms again at its volume, to 0.003 eV/Å, and found its force constants by perturbation theory, at 300 eV and Γ. They were interpolated to 4×4×4 wavevectors. The long-ranged forces of the Born charges are left out in this cell, where the filled and empty levels at that k-point, which may be a defect's, lie within 0.5 eV, and the levels there are smeared by 0.05 eV. A mode's diffusivity sums its couplings to the others by the heat flux, and we gave that sum's delta function a Gaussian's standard deviation of 0.27 meV, which is four spacings of the lower half of the modes. The modes have Bose–Einstein statistics, and the structure is frozen at every temperature. Anharmonicity, the long free paths of sound waves, any electrons' heat and a film's interfaces are left out.", "known_error": "It usually reads low, and it failed its check on changes. For about 35 chalcogenide glasses and films at room temperature, it gave a median of about 0.75 of the measured value, and 0.6 to 1.15 for eight in ten. Most bulk selenides read about 0.7, as did Ge₂Sb₂Te₅, the best-measured film, while one laboratory's films and two Te-rich glasses mostly read high. It followed the changes among bulk Ge–Ga–Se glasses, but among like tellurides it did worse than assuming none. Other temperatures are unchecked, and many such glasses soften or crystallise below 600 K.", "cautions": ["Some of these results are doubtful; see the notes after them."], "at_300_k_w_per_m_k": 0.162, "along_x_y_and_z_at_300_k_w_per_m_k": [0.148, 0.182, 0.156], "by_temperature_w_per_m_k": {"100 K": 0.152, "150 K": 0.158, "200 K": 0.16, "250 K": 0.161, "300 K": 0.162, "400 K": 0.163, "500 K": 0.163, "600 K": 0.163}, "notes_on_the_results": {"cautions": ["In this cell, some interpolated modes away from Γ are imaginary, and are left out."]}}, "run_times": ["r²SCAN+rVV10 relaxation, perturbation theory and Allen–Feldman sums in our DFT code (100 atoms): 3,553 s on 16 vCPUs (AMD EPYC)."]}